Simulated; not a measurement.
{"formula": "Na2Ga2GeO6", "space_group": "C2/m", "property": "point defect", "of": {"defect": "Ga on Na's site"}, "method": {"name": "HSE06 supercell at one k-point, with the atoms held where r²SCAN left them after a search in PBEsol, and corrected for its size", "program": "VASP 6.6.1, with our DFT code for the band gap and the permittivities, and pydefect 0.10.1 for the correction"}, "notes": ["Charges from +2 to 0 were calculated, in a supercell of 88 atoms whose images lie 10.1 Å apart. There, at one mean-value k-point, away from Γ, VASP relaxed eleven defect structures with PBEsol, and then, with r²SCAN, the best at each charge that the defect held. A relaxation stops, often at its first step in the second functional, once it is predicted to gain under 4 meV more in the first or 8 meV in the second, and that gain is counted. One that runs out of steps may have up to 50 meV left. The size correction (after Kumagai and Oba) uses a static permittivity of 5.2 to 11.1 by axis.", "Only the nearest neighbours are listed, so longer bonds may be left out.", "The remaining notes are on the crystal's structure and ground state.", "The gap in r²SCAN is typically 20 to 30% too narrow, by our tests."], "caution": "Some of these results are doubtful; see the notes after them.", "values": {"host_band_gap_eV": 5.15, "stable_charges": [2, 0], "further_charges_may_be_stable": true, "transition_levels": [{"charges": "+2/0", "above_valence_band_eV": 3.4, "below_conduction_band_eV": 1.75}]}, "structure": {"cell": {"a": 5.074, "b": 8.725, "c": 5.719, "beta": 107.57}, "sites": [["Na", "4g", 0, 0.1696, 0], ["Ga", "4h", 0, 0.3344, 0.5], ["Ge", "2c", 0, 0, 0.5], ["O", "4i", 0.254, 0, 0.3145], ["O", "8j", 0.222, 0.1626, 0.6887]], "relaxed_in": "r²SCAN", "starting_structure": "a calculated one from the Alexandria database"}, "ground_state": {"method": "r²SCAN", "program": "our DFT code", "energy_above_hull_meV_per_atom": 12, "magnetic_order": "none"}, "notes_on_the_results": {"notes": ["VASP then ran HSE06 on three of the defect's structures and on the perfect cell, with the atoms held. Those are the states that were stable in r²SCAN or might become so, and the hybrid hasn't tested any other charge. The valence-band top is the perfect cell's highest level, moved by r²SCAN's step from its k-point to the true top, and the gap of 5.2 eV is HSE06's by our DFT code.", "As the Fermi level rises through the gap, the defect's charge goes from +2 to 0. (+2/0) lies 3.40 eV above the valence-band top and 1.75 eV below the conduction-band bottom. It takes more than one electron at once (negative U), and there the charge +1 lies 0.39 eV higher. No negative state was found to be stable in the gap.", "Counting from the valence-band top, the study from r²SCAN's energies, in the same gap, has (+2/0) at 3.38 eV.", "At a charge of +2, it has 6 O at 2.08 to 2.16 Å and 2 Na at 3.03 Å, where Na had 6 O at 2.38 to 2.41 Å and 2 Na at 2.90 Å. At a charge of 0, it has 6 O at 2.44 to 2.47 Å and 3 Na at 2.88 to 2.96 Å, where Na had 6 O at 2.38 to 2.41 Å and 3 Na at 2.90 to 2.96 Å.", "No run was made at a negative charge, since the search stops where PBEsol shows no level of the defect's own for more electrons, so such a state isn't ruled out.", "HSE06 often makes so wide a gap too narrow, by a few tenths of an eV or, in the widest, by over 2 eV, so levels may lie further from one edge or both than is given, and one just inside the true gap may be missed."], "on_the_method": {"known_error": "This sort of defect wasn't checked systematically, but donors' levels deeper than 0.1 eV were 0.3 eV from measured ones on average, and anion vacancies' 0.5 eV."}}, "run_times": {"this_property": ["Our DFT code, r²SCAN single point (11 atoms, 84 k-points): 10 s on 4 vCPUs (Intel Xeon).", "Our DFT code, HSE06 single point with band energies (11 atoms, 45 k-points, bands at 3 k-points): 18 s on 16 vCPUs (AMD EPYC).", "Our DFT code, r²SCAN single point with band energies (11 atoms, 180 k-points, bands at 4 k-points): 20 s on 4 vCPUs (Intel Xeon).", "Our DFT code, r²SCAN DFPT Γ-point phonons, permittivity and Born charges with their ground state (11 atoms, 84 k-points, further k-points of its own for the field's response): 32 s on 16 vCPUs (Intel Xeon).", "pydefect, finite-size charge corrections, 10 runs: 1 to 4 s each on 4 vCPUs, summing to 25 s.", "Its runs, timed or not, include those on the perfect crystal, and the semilocal search for the defect's structures."]}}